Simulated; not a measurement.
{"material": "amorphous SiO₂/largely crystalline HfO₂ with an oxide layer of 50% B and 50% Pa, at 3.6×10¹⁴ cations/cm²", "family": "thinner and thicker dipole layers between amorphous silica and largely crystalline hafnia", "design": {"dopant": "Pa", "codopant": "B", "share": 50, "cations": 4}, "added_cations_1e14_per_cm2": {"B": 1.81, "Pa": 1.81}, "method": "Learned potentials made this structure. NEP89 quenched the two films, and PET-MAD relaxed them, and then, with every mass set to 25 u, melted the middle of the stack at 5000 K, held it at 3200 K for 4.5 ps, cooled it to 1400 K in 9 ps and then to 100 K, and relaxed it. r²SCAN at 500 eV (PAW, Γ point, dipole correction) then relaxed it for up to 12 steps, towards 0.12 eV/Å. Atoms tagged 0 stayed where the potentials put them, and those tagged 2 moved as one body. The undoped stacks' and crystalline oxides' values were calculated beforehand in the DFT code, with the same PAW files. A threshold shift is the vacuum step of a blank, which is the same stack with a layer of HfO₂, less this stack's. The blank's layer has as many cations as this one. What HSE06 adds to the blank is taken from a blank with eight. No cell was tested for whether bonds still join the silica to the hafnia.", "check_against_measurements": "At this dose the method failed its check. With La, Al and Y, mean shifts from the blank were 0.165 V off, where predicting no shift gives 0.166, though the three came out in the measured order. From the stack with no layer, which wasn't the check's zero, they were 0.05 V off. The measured values were interpolated or scaled from other doses, and the other elements and quantities are unchecked at this one. No measured shift was compared for B. No measured shift was compared for Pa.", "limits": "There is no silicon channel, gate metal or fixed charge, and the layer was put at the interface by hand. The potentials have no explicit long-range electrostatics. PET-MAD's energies favour large dipoles more than r²SCAN's do, so it probably exaggerates differences between layers. The slab's free faces can set its gap. The melt's height is fixed by an assumed volume for each oxide, which the added thickness mostly repeats.", "note": "This is one small glass. Its step scatters from glass to glass by 0.6 to 1.2 V, depending on the layer, so only the mean of many is a prediction. A state's shares are as the DFT code divides it among the atoms, and another division would give other shares.", "zero_of_the_shifts": "The blank only adds HfO₂ to HfO₂, which should shift nothing, yet its vacuum step lies 0.21 ± 0.05 V from that of the stack with no layer, for an unknown cause. So the zero of these shifts is unsure by about that much, and those from the blank were mostly more negative than the measured ones.", "threshold_shift_of_all_cells_V": {"mean": -0.231, "standard_error": 0.065, "cells": 126, "mean_from_the_stack_with_no_layer": -0.014}, "r2SCAN": {"vacuum_step_hafnia_less_silica_eV": -1.274, "slab_gap_eV": 2.986, "highest_filled_state_shares": {"O": 0.94, "Si": 0.0, "Hf": 0.05, "B": 0.0, "Pa": 0.0}, "lowest_empty_state_shares": {"O": 0.1, "Si": 0.0, "Hf": 0.01, "B": 0.0, "Pa": 0.89}, "threshold_shift_V": 0.358, "largest_force_left_eV_per_angstrom": 0.08, "dopants": {"B": {"effective_coordination_number": 2.95, "oxygen_bond_angstrom": 1.38, "share_of_its_oxygens_on_Si": 0.17, "share_of_its_oxygens_on_Hf": 0.83}, "Pa": {"effective_coordination_number": 5.62, "oxygen_bond_angstrom": 2.187, "share_of_its_oxygens_on_Si": 0.0, "share_of_its_oxygens_on_Hf": 1.0}}, "Si_O_Si_bridges": 45, "oxygens_on_one_Si": 6, "O_O_bonds": 0}, "structure_from_the_learned_potentials": {"cell_angstrom": [10.5, 10.5, 28.0], "elements": "O Si O O O O O O Si Si O O O Si O O O Si O O Si O O O Si Si O Si Si Si Si O O O O O O Si Si O Si O Si O O O O O Si Si O O O Si O O O Si O O Si O Si O O Si Si O O O O O Hf O O O Hf O O O O O O O O O Hf O Hf O O O O O O O Hf O O O O O Hf O Hf O O O Hf O Hf Hf Hf O O O Hf O Hf Hf O O O Hf Hf O Hf O Hf O O Hf O O O Hf O Hf Hf Hf O Hf O O O B O Pa B O O O O Pa O O", "tags": "110000110001111101010001101100011000100010010101110001001001010101101000212111222211222212122122111221111212222212121111211221222122111112122111111111111111", "positions_angstrom": [[9.006, 3.318, 12.049], [0.706, 1.23, 9.284], [7.84, 9.416, 5.733], [8.157, 5.403, 7.522], [1.144, 0.239, 5.98], [3.814, 4.537, 5.72], [7.605, 9.206, 10.139], [6.572, 1.0, 9.837], [5.002, 1.686, 6.255], [2.759, 5.348, 6.683], [5.724, 2.92, 5.509], [2.969, 3.178, 12.053], [3.984, 8.78, 12.876], [2.804, 9.626, 13.52], [5.924, 7.387, 12.066], [5.49, 5.852, 9.961], [7.448, 3.324, 9.03], [8.928, 4.89, 11.509], [1.737, 1.59, 8.102], [2.91, 0.7, 12.931], [8.158, 5.497, 5.894], [0.932, 2.723, 5.782], [3.029, 6.828, 6.101], [9.27, 4.961, 9.914], [8.788, 9.44, 11.209], [9.995, 9.21, 8.785], [10.013, 8.792, 10.351], [9.771, 2.003, 11.577], [6.322, 9.556, 6.299], [4.019, 7.942, 6.717], [8.679, 4.283, 8.572], [7.396, 5.309, 11.7], [9.854, 5.851, 12.382], [1.177, 5.092, 6.582], [6.14, 9.698, 7.917], [0.122, 8.522, 5.737], [6.445, 1.653, 14.676], [4.744, 5.787, 8.579], [5.435, 4.437, 5.964], [9.903, 0.354, 8.835], [5.921, 5.887, 11.518], [5.652, 0.36, 5.638], [0.051, 3.935, 6.359], [5.014, 3.089, 10.186], [9.838, 3.474, 7.754], [5.1, 9.39, 10.498], [8.956, 8.503, 7.773], [1.622, 0.437, 10.396], [1.574, 0.447, 11.996], [6.107, 2.398, 9.188], [4.578, 7.365, 8.153], [5.369, 8.294, 5.885], [9.338, 4.465, 5.406], [5.384, 8.916, 12.06], [8.583, 6.984, 5.494], [2.973, 9.179, 6.626], [10.442, 2.374, 10.145], [1.333, 9.26, 6.583], [5.412, 1.902, 7.8], [0.567, 1.626, 12.518], [9.041, 8.372, 6.151], [1.362, 9.448, 12.654], [1.845, 1.586, 6.482], [4.898, 4.868, 12.217], [5.596, 4.886, 7.526], [4.542, 3.339, 11.747], [6.29, 9.942, 9.528], [3.397, 1.702, 6.072], [8.496, 6.224, 15.043], [3.217, 5.222, 8.265], [0.969, 8.95, 8.14], [6.674, 5.241, 5.265], [6.464, 7.691, 22.309], [8.713, 8.725, 12.645], [10.42, 5.953, 22.682], [4.15, 2.411, 14.671], [7.943, 10.328, 14.036], [9.274, 2.7, 19.109], [2.362, 9.449, 22.729], [5.167, 9.44, 22.678], [2.68, 4.194, 20.905], [10.461, 4.204, 20.719], [0.634, 2.62, 14.994], [3.794, 9.509, 18.974], [2.362, 5.943, 22.723], [7.936, 0.694, 20.918], [6.462, 0.692, 22.305], [7.608, 9.445, 22.735], [2.371, 2.985, 13.976], [10.467, 0.696, 20.722], [6.398, 9.928, 12.788], [10.412, 2.456, 22.673], [2.686, 0.694, 20.914], [0.361, 5.206, 16.968], [5.217, 7.686, 20.72], [7.939, 7.699, 20.924], [9.677, 7.196, 13.858], [0.31, 10.306, 17.109], [4.484, 5.858, 18.999], [5.21, 4.19, 20.712], [2.356, 2.448, 22.724], [9.527, 9.14, 14.935], [7.389, 2.324, 16.362], [6.268, 9.655, 18.281], [0.905, 8.873, 15.94], [10.469, 7.71, 20.729], [3.4, 4.363, 17.059], [7.933, 4.2, 20.912], [3.8, 5.943, 21.196], [7.603, 2.445, 22.724], [9.051, 5.949, 21.208], [1.213, 4.197, 22.302], [0.396, 7.152, 18.726], [5.216, 0.687, 20.717], [9.317, 5.775, 18.974], [5.165, 5.936, 22.674], [10.216, 0.969, 18.594], [7.009, 9.559, 15.55], [0.438, 4.051, 18.696], [8.549, 5.595, 16.902], [5.161, 2.444, 22.671], [8.376, 0.924, 17.411], [2.578, 9.559, 15.081], [1.218, 7.699, 22.312], [1.213, 0.698, 22.307], [0.908, 7.117, 14.811], [3.802, 9.444, 21.201], [7.608, 5.942, 22.733], [9.046, 2.449, 21.199], [9.301, 9.444, 19.112], [10.418, 9.457, 22.693], [3.797, 2.444, 21.194], [6.865, 4.273, 17.19], [5.682, 2.001, 17.418], [5.45, 2.34, 12.663], [4.901, 3.957, 18.171], [2.405, 4.816, 14.524], [6.458, 4.193, 22.3], [2.257, 5.795, 16.201], [9.055, 9.449, 21.213], [2.687, 7.696, 20.917], [4.941, 0.638, 18.702], [1.196, 2.271, 18.389], [9.686, 7.572, 17.088], [1.564, 5.69, 19.196], [5.312, 2.12, 14.018], [9.08, 3.482, 16.021], [8.179, 9.168, 17.244], [9.819, 2.55, 15.222], [4.082, 6.994, 16.433], [8.936, 0.565, 11.645], [1.782, 7.724, 17.356], [8.973, 1.513, 14.789], [4.961, 7.682, 18.078], [7.079, 7.112, 17.514], [3.985, 2.409, 19.142]]}, "structure_after_r2SCAN": {"cell_angstrom": [10.5, 10.5, 28.0], "elements": "O Si O O O O O O Si Si O O O Si O O O Si O O Si O O O Si Si O Si Si Si Si O O O O O O Si Si O Si O Si O O O O O Si Si O O O Si O O O Si O O Si O Si O O Si Si O O O O O Hf O O O Hf O O O O O O O O O Hf O Hf O O O O O O O Hf O O O O O Hf O Hf O O O Hf O Hf Hf Hf O O O Hf O Hf Hf O O O Hf Hf O Hf O Hf O O Hf O O O Hf O Hf Hf Hf O Hf O O O B O Pa B O O O O Pa O O", "tags": "110000110001111101010001101100011000100010010101110001001001010101101000212111222211222212122122111221111212222212121111211221222122111112122111111111111111", "positions_angstrom": [[9.026, 3.248, 12.061], [0.721, 1.212, 9.288], [7.84, 9.416, 5.733], [8.157, 5.403, 7.522], [1.144, 0.239, 5.98], [3.814, 4.537, 5.72], [7.618, 9.186, 10.137], [6.581, 0.983, 9.833], [5.002, 1.686, 6.255], [2.759, 5.348, 6.683], [5.724, 2.92, 5.509], [2.989, 3.068, 12.06], [4.027, 8.708, 12.886], [2.799, 9.504, 13.5], [5.976, 7.34, 12.05], [5.512, 5.839, 9.947], [7.448, 3.324, 9.03], [8.909, 4.806, 11.504], [1.737, 1.59, 8.102], [2.923, 0.594, 12.957], [8.158, 5.497, 5.894], [0.932, 2.723, 5.782], [3.029, 6.828, 6.101], [9.27, 4.929, 9.921], [8.803, 9.386, 11.21], [9.995, 9.21, 8.785], [10.028, 8.764, 10.34], [9.803, 1.942, 11.588], [6.322, 9.556, 6.299], [4.019, 7.942, 6.717], [8.679, 4.283, 8.572], [7.366, 5.19, 11.701], [9.835, 5.782, 12.351], [1.177, 5.092, 6.582], [6.14, 9.698, 7.917], [0.122, 8.522, 5.737], [6.449, 1.567, 14.689], [4.744, 5.787, 8.579], [5.435, 4.437, 5.964], [9.903, 0.354, 8.835], [5.918, 5.835, 11.509], [5.652, 0.36, 5.638], [0.051, 3.935, 6.359], [5.029, 3.066, 10.198], [9.838, 3.474, 7.754], [5.11, 9.354, 10.491], [8.956, 8.503, 7.773], [1.649, 0.404, 10.382], [1.606, 0.37, 11.981], [6.114, 2.386, 9.189], [4.578, 7.365, 8.153], [5.369, 8.294, 5.885], [9.338, 4.465, 5.406], [5.41, 8.861, 12.042], [8.583, 6.984, 5.494], [2.973, 9.179, 6.626], [10.473, 2.348, 10.165], [1.333, 9.26, 6.583], [5.412, 1.902, 7.8], [0.609, 1.553, 12.519], [9.041, 8.372, 6.151], [1.392, 9.353, 12.59], [1.845, 1.586, 6.482], [4.849, 4.857, 12.195], [5.596, 4.886, 7.526], [4.55, 3.308, 11.756], [6.3, 9.924, 9.529], [3.397, 1.702, 6.072], [8.406, 5.962, 14.994], [3.217, 5.222, 8.265], [0.969, 8.95, 8.14], [6.674, 5.241, 5.265], [6.315, 7.237, 22.279], [8.738, 8.648, 12.639], [10.272, 5.499, 22.652], [4.153, 2.281, 14.674], [7.961, 10.192, 14.025], [9.104, 2.27, 19.08], [2.213, 8.995, 22.699], [5.018, 8.986, 22.648], [2.532, 3.739, 20.875], [10.312, 3.75, 20.689], [0.636, 2.476, 15.029], [3.712, 9.059, 18.963], [2.214, 5.489, 22.693], [7.788, 0.24, 20.888], [6.314, 0.238, 22.275], [7.46, 8.991, 22.705], [2.367, 2.813, 13.962], [10.319, 0.242, 20.692], [6.428, 9.88, 12.747], [10.264, 2.002, 22.643], [2.538, 0.24, 20.884], [0.342, 4.956, 17.007], [5.069, 7.232, 20.69], [7.79, 7.244, 20.894], [9.588, 7.017, 13.878], [0.288, 9.862, 17.204], [4.387, 5.417, 18.998], [5.061, 3.736, 20.682], [2.208, 1.994, 22.694], [9.482, 8.91, 14.998], [7.365, 2.043, 16.428], [6.161, 9.222, 18.208], [0.918, 8.552, 15.936], [10.32, 7.256, 20.699], [3.302, 3.944, 17.065], [7.784, 3.746, 20.882], [3.652, 5.489, 21.166], [7.455, 1.991, 22.694], [8.902, 5.494, 21.178], [1.064, 3.743, 22.272], [0.303, 6.723, 18.677], [5.067, 0.233, 20.687], [9.175, 5.352, 18.927], [5.017, 5.482, 22.644], [10.118, 0.569, 18.6], [6.978, 9.42, 15.49], [0.248, 3.665, 18.656], [8.431, 5.307, 16.858], [5.013, 1.99, 22.641], [8.384, 0.526, 17.324], [2.52, 9.369, 15.051], [1.07, 7.244, 22.282], [1.065, 0.243, 22.277], [0.818, 6.876, 14.771], [3.654, 8.99, 21.171], [7.46, 5.488, 22.703], [8.898, 1.995, 21.169], [9.113, 9.051, 19.077], [10.27, 9.002, 22.663], [3.648, 1.99, 21.164], [6.762, 3.939, 17.18], [5.737, 1.612, 17.535], [5.498, 2.353, 12.686], [4.798, 3.528, 18.191], [2.424, 4.642, 14.497], [6.31, 3.739, 22.27], [2.264, 5.456, 16.252], [8.906, 8.995, 21.183], [2.539, 7.242, 20.887], [4.838, 0.209, 18.679], [1.051, 1.908, 18.362], [9.567, 7.206, 17.072], [1.416, 5.263, 19.251], [5.33, 2.06, 14.022], [9.09, 3.216, 16.16], [8.13, 8.83, 17.159], [9.829, 2.358, 15.269], [4.034, 6.627, 16.524], [8.972, 0.504, 11.646], [1.708, 7.342, 17.343], [9.0, 1.345, 14.772], [4.956, 7.256, 18.181], [6.987, 6.79, 17.447], [3.851, 1.953, 19.093]]}, "run_times": ["melt and quench of 2 cells with the learned potential PET-MAD, 64 runs (156 atoms): 2,902 to 4,770 s each on 4 vCPUs (AMD EPYC).", "r²SCAN relaxation, 127 runs (156 atoms): 248 to 3,036 s each on 16 vCPUs (AMD EPYC, Intel Xeon).", "HSE06 single point, 4 runs (156 atoms): 382 to 562 s each on 16 vCPUs (AMD EPYC)."]}